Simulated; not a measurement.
{"formula": "HgRh2Se4", "space_group": "Fd-3m", "property": "point defect", "of": {"defect": "La on Hg's site"}, "method": {"name": "HSE06 supercell at one k-point, with the atoms held where r²SCAN left them after a search in PBEsol, and corrected for its size", "program": "VASP 6.6.1, with our DFT code for the band gap and the permittivities, and pydefect 0.10.1 for the correction"}, "notes": ["Only the nearest neighbours are listed, so longer bonds may be left out.", "A shallow level's depth isn't the hybrid's own, since the model takes its mass and permittivity from the study in r²SCAN."], "caution": "Some of these results are doubtful; see the notes after them.", "structure": {"origin_choice": 2, "cell": {"a": 10.717}, "sites": [["Hg", "8a", 0.125, 0.125, 0.125], ["Rh", "16d", 0.5, 0.5, 0.5], ["Se", "32e", 0.268, 0.268, 0.268]], "relaxed_in": "r²SCAN", "starting_structure": "a calculated one, made by putting other elements into a structure from the Materials Project or the Crystallography Open Database and relaxing it with the learned potential PET-OMat"}, "values": {"host_band_gap_eV": 0.95, "stable_charges": [1, 0], "further_charges_may_be_stable": true, "transition_levels": [{"charges": "+1/0", "above_valence_band_eV": 0.94, "below_conduction_band_eV": 0.01, "kind": "shallow donor"}]}, "ground_state": {"method": "r²SCAN", "program": "our DFT code", "energy_above_hull_meV_per_atom": 2, "magnetic_order": "none"}, "notes_on_the_results": {"notes": ["Charges from +1 to −1 were calculated, in a supercell of 56 atoms whose images lie 10.7 Å apart. There, at one mean-value k-point, away from Γ, VASP relaxed ten defect structures with PBEsol, and then, with r²SCAN, the best at each charge that the defect held. A relaxation stops, often at its first step in the second functional, once it is predicted to gain under 4 meV more in the first or 8 meV in the second, and that gain is counted. One that runs out of steps may have up to 50 meV left. The size correction (after Kumagai and Oba) uses a static permittivity of 19.0, from our DFT code's perturbation theory with r²SCAN. That functional gives this crystal a direct gap of only 0.50 eV, so the permittivity is a rough one, from a coarse k-mesh that avoids the points of high symmetry.", "VASP then ran HSE06 on two of the defect's structures and on the perfect cell, with the atoms held. Those are the states that were stable in r²SCAN or might become so, with any other spin that lay lowest in PBEsol but that neither of the two could hold, and the hybrid hasn't tested any other charge. The valence-band top is the perfect cell's highest level, moved by r²SCAN's step from its k-point to the true top, and the gap of 1.0 eV is HSE06's by our DFT code. These values leave out spin–orbit coupling, which narrows the ground state's gap by 0.09 eV.", "As the Fermi level rises through the gap, the defect's charge goes from +1 to 0. (+1/0) is shallow: no deeper state of its electron was found, and a hydrogen-like model with a calculated band mass of 0.3 free-electron masses binds it by roughly 0.011 eV. No negative state was found to be stable in the gap.", "Counting from the valence-band top, the study from r²SCAN's energies, in the same gap, has (+1/0) shallow, about 0.011 eV from the conduction-band bottom by a hydrogen-like model.", "At a charge of +1, it has 4 Se at 2.79 Å, where Hg had 4 Se at 2.65 Å.", "In HSE06 some of the charge is in a band at a charge of 0, so that state is left out.", "Where La has a partly filled d or f shell, its levels are less sure, since its structures and spins come from semilocal functionals, and a hybrid too can misplace such a shell. This method can miss carriers that trap themselves on low-spin Co in its oxides, so it may miss one on Rh here, and a shallow level may in truth be deep. At a charge of −1 the extra electrons spread widely from each of the search's usual starting structures that settled in PBEsol, whose conduction band lies too low. So four distorted starting structures were relaxed again at a k-point where that band lies 0.13 eV higher. None gave a settled structure with those electrons localised in the gap. A DX centre isn't ruled out.", "These further numbers aren't settled. A state at a charge of 0 isn't counted, since some of the charge is in a band. If it is counted, then by HSE06's own states, at +1 and 0, (+1/0) lies 0.09 eV inside the conduction band. The energy of so spread an electron depends on the cell. At its one k-point, the perfect crystal's lowest empty level lies 0.33 eV above the conduction-band bottom, and the electron gains up to 0.11 eV by exchange with itself.", "The remaining notes are on the crystal's structure and ground state.", "In r²SCAN, a gap as narrow as this crystal's is often half the real one, or less."], "on_the_method": {"known_error": "Twenty donors' levels were 0.13 eV from measured ones on average, but the eight deeper than 0.1 eV were 0.3 off and the worst 1.2."}}, "run_times": {"this_property": ["Our DFT code, r²SCAN single point (14 atoms, 3×3×3 k-mesh): 9 s on 4 vCPUs (Intel Xeon).", "Our DFT code, HSE06 single point with band energies (14 atoms, 4×4×4 k-mesh, bands at 2 k-points): 2.0 min on 16 vCPUs (Intel Xeon).", "Our DFT code, HSE06 single point (14 atoms, 4×4×4 k-mesh): 22 s on 16 vCPUs (AMD EPYC).", "Our DFT code, r²SCAN single point with band energies (14 atoms, 4×4×4 k-mesh, bands at 4 k-points): 17 s on 4 vCPUs (Intel Xeon).", "Our DFT code, r²SCAN DFPT permittivity and Born charges with their ground state (14 atoms, 3×3×3 k-mesh): 8.6 min on 4 vCPUs (Intel Xeon).", "Our DFT code, r²SCAN DFPT Γ-point phonons with their ground state (14 atoms, 3×3×3 k-mesh): 14 min on 16 vCPUs (Intel Xeon).", "pydefect, finite-size charge corrections, 10 runs: 2 to 3 s each on 4 vCPUs, summing to 24 s.", "Its runs, timed or not, include those on the perfect crystal, and the semilocal search for the defect's structures."]}}